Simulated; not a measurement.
{"formula": "Ba2Fe2OSe2F2", "space_group": "I4/mmm", "property": "a calculation that gave no result", "of": {"calculation": "magnetocrystalline anisotropy", "settings": {"functional": "r2SCAN", "self-consistent": false}}, "method": {"name": "magnetocrystalline anisotropy, for the crystal as relaxed in r²SCAN", "program": "dft"}, "notes": ["The remaining notes are on the crystal's structure and ground state.", "r²SCAN can choose the wrong magnetic order, or give one to a crystal that really has none.", "r²SCAN puts the magnetic metals Cr, Fe and Co too low in energy beside many of their compounds, so this crystal's energy above the hull may be too high."], "caution": "The crystal's structure or ground state is in some doubt; see the notes after the results.", "structure": {"cell": {"a": 4.175, "c": 19.726}, "sites": [["Ba", "4e", 0, 0, 0.1695], ["Fe", "4c", 0, 0.5, 0], ["O", "2a", 0, 0, 0], ["Se", "4e", 0, 0, 0.4116], ["F", "4d", 0, 0.5, 0.25]], "relaxed_in": "r²SCAN", "starting_structure": "a measured one from the Crystallography Open Database"}, "ground_state": {"method": "r²SCAN", "program": "dft", "energy_above_hull_meV_per_atom": 31, "magnetic_order": "antiferromagnetic"}, "notes_on_the_results": {"notes": ["The anisotropy is not settled, since the spins' response to spin–orbit coupling comes out unstable. An unstable response may be the method's fault, or the calculated collinear order may be no minimum.", "The remaining notes are on the crystal's structure and ground state.", "Without a U, the gap in r²SCAN of a compound with moments on an open d shell can be several times too narrow."]}, "run_times": {"this_calculation": ["r²SCAN single point with force-theorem magnetic anisotropy, stopped by an error, 3 runs (36 atoms, 30 k-points, spin-polarised): 2.1 to 3.5 min each on 16 vCPUs (AMD EPYC), summing to 8.1 min."]}}